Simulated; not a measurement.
{"formula": "Sr2AlWO6", "space_group": "I4/mmm", "property": "band gap", "method": {"name": "HSE06, without phonons or spin–orbit coupling", "program": "dft", "known_error": "In our one test on a magnet of a 4d or 5d metal HSE06's gap was about 2 eV wider than the measured one, and in 44 magnetic insulators of 3d metals it missed by 0.7 eV on average."}, "notes": ["Those differ slightly, which adds to the error of any difference between the runs, and can by itself fail a check.", "Whether the gap is direct is judged in the zone of the magnetic cell, which is twice as large as the crystal's primitive cell and folds its bands.", "Spin–orbit coupling, which is left out, may change this gap.", "An atomic sphere holds only a third to three quarters of a 4d or 5d ion's spin.", "The remaining notes are on the crystal's structure and ground state.", "The gap in r²SCAN+U may be too narrow, but a U on Mo or W can also open a gap in a crystal that is really a metal.", "The magnetic orders were compared without spin–orbit coupling, which is strong on W, and can change which is lowest.", "r²SCAN+U can choose the wrong magnetic order, or give one to a crystal that really has none.", "A U can give moments to a compound with one d electron that really has none, as it does the metal SrVO₃, and VO₂, whose ions really pair."], "caution": "Some of these results are doubtful; see the notes after them.", "values": {"band_gap_eV": 1.2, "gap_type": "direct", "least_direct_gap_eV": 1.2, "band_gap_with_spin_orbit_eV": null, "sizes_of_the_largest_moments_within_atomic_spheres_μB": {"W": 0.4}}, "structure": {"cell": {"a": 5.54, "c": 7.626}, "sites": [["Sr", "4d", 0, 0.5, 0.25], ["Al", "2a", 0, 0, 0], ["W", "2b", 0, 0, 0.5], ["O", "4e", 0, 0, 0.2503], ["O", "8h", 0.2437, 0.2437, 0]], "relaxed_in": "r²SCAN+U (U = 3 eV on W)", "starting_structure": "a calculated one, made by putting other elements into a structure from the Materials Project or the Crystallography Open Database and relaxing it with the learned potential PET-OMat"}, "ground_state": {"method": "r²SCAN+U", "program": "dft", "energy_above_hull_meV_per_atom": 15, "band_gap_eV": 1.16, "band_gap_with_spin_orbit_eV": 1.13, "magnetic_order": "antiferromagnetic"}, "notes_on_the_results": {"notes": ["HSE06 can hold up moments and open a false gap in a compound of a 4d or 5d metal that is really a metal, as many ruthenates and molybdates are.", "HSE06 with spin–orbit coupling isn't set up here for magnets. The change that the coupling makes in r²SCAN+U would leave a gap of 1.17 eV, but what it does to this partly filled shell there needn't hold in HSE06.", "The remaining notes are on the crystal's structure and ground state.", "The crystal's relaxation began in space group C2/m with 10 atoms in the primitive cell, and ended within 0.03 Å of the higher symmetry of space group I4/mmm.", "The lowest calculated mixture of competing phases rests on the fitted energy of W, with which that metal's compounds are usually off by 0.1 eV for each of its atoms, and seldom by over 0.3. Alloys and other metal-rich compounds of W are left out in r²SCAN+U, and one of them might lower the mixture."]}, "run_times": {"this_property": ["HSE06 single point with band energies (20 atoms, 32 k-points, bands at 3 k-points, spin-polarised): 50 s on 16 vCPUs (AMD EPYC).", "PBEsol+U single point, 2 runs (20 atoms, 12 k-points, spin-polarised): 8 to 10 s each on 4 vCPUs (AMD EPYC).", "PBEsol+U search for the lowest filling of the orbitals (20 atoms, 12 k-points, spin-polarised, light settings): 39 s on 4 vCPUs (AMD EPYC).", "HSE06 single point with band energies (20 atoms, 32 k-points, bands at 3 k-points, spin-polarised): 4.2 min on 16 vCPUs (AMD EPYC).", "Together these used 85 vCPU-minutes."]}}